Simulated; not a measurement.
{"formula": "TlIn2GaSe4", "space_group": "I222", "property": "refractive index and optical absorption", "method": {"name": "r²SCAN+rVV10 by independent particles, moved to HSE06's gap, without excitons, local fields, phonons or spin–orbit coupling", "program": "dft", "known_error": "In our tests on 54 crystals with direct gaps over 1.2 eV, it missed the refractive index measured below the gap by 3% on average, while Abbe numbers were about a quarter too high, and absorption near the edge was often only half the measured."}, "notes": ["If p, d or f levels of Tl form a band edge, spin–orbit coupling mixes them, which can brighten a weak or forbidden transition, though not one that parity forbids, and can shrink the spread between polarisations.", "Coordinates of k are in the reciprocal axes of the conventional cell.", "The remaining notes are on the crystal's structure and ground state.", "The ground state's two gaps alone don't show whether spin–orbit coupling has inverted the bands.", "With spin–orbit coupling a gap in r²SCAN+rVV10 is usually too narrow, unless the bands are inverted, so it needn't be nearer the real one than the gap without."], "caution": "Some of these results are doubtful; see the notes after them.", "values": {"refractive_index_at_long_wavelengths": 3.07, "electronic_permittivity": 9.41, "refractive_index_at_589_nm": 3.7, "refractive_index_at_589_nm_by_polarisation": {"along a": 3.64, "along b": 3.8, "along c": 3.67}, "birefringence_at_long_wavelengths": 0.215, "birefringence_at_589_nm": 0.162, "abbe_number": null, "onset_of_direct_absorption_at_1_per_μm_eV": 1.86, "onset_above_band_gap_eV": 1.28, "onset_of_direct_absorption_at_10_per_μm_eV": 2.46, "direct_absorption_at_589_nm_per_μm": 4.1, "efficiency_of_an_ideal_solar_cell_0.5_μm_thick_by_direct_absorption_percent": 8.4}, "structure": {"cell": {"a": 6.612, "b": 8.01, "c": 8.045}, "sites": [["Tl", "2a", 0, 0, 0], ["In", "2b", 0.5, 0, 0], ["In", "2d", 0, 0.5, 0], ["Ga", "2c", 0, 0, 0.5], ["Se", "8k", 0.2303, 0.1686, 0.667]], "relaxed_in": "r²SCAN+rVV10", "starting_structure": "a calculated one from the Materials Project"}, "ground_state": {"method": "r²SCAN+rVV10", "program": "dft", "energy_above_hull_meV_per_atom": 49, "magnetic_order": "none"}, "notes_on_the_results": {"notes": ["Every transition is moved up by 0.19 eV, which makes the least direct gap 0.58 eV, as in HSE06. That is also its band gap.", "The transition across r²SCAN+rVV10's least direct gap, at the zone-boundary point k = (0, 0, 1), is weak: its Kane energy 2|p|²/m is 0.06 eV, as a mean over polarisations (0.17 along a, 0.00 along b and 0.00 along c). The first transition at that point whose mean Kane energy is 1 eV or more lies 2.01 eV higher.", "Direct absorption that is under 1 per μm, but can still matter in a thick piece, begins at the least direct gap of 0.58 eV.", "Some polarisation reaches 1 per μm at 1.35 eV, and at 1.99 eV all of them do, a spread of 0.64 eV. By axis, it is first reached at 1.35 eV along a, 1.93 eV along b and 1.99 eV along c.", "Up to 8 eV, the mean ε₂, smoothed by 0.1 eV, has peaks of 15 at 3.8 eV and 14 at 4.5 eV.", "Light of 589 nm lies above the direct gap, so the index there is the real part of a complex one, which we haven't tested and which can change fast with the wavelength. The mean index rises by 0.5442 from 656 to 486 nm, for an Abbe number of 5.0, which doesn't count, since the crystal absorbs at or near those wavelengths.", "Sunlight (AM1.5G) offers 63.2 mA/cm² above the band gap of 0.58 eV, of which a film 500 nm thick on a mirror, with no reflection at its front, absorbs 30.8. With only the radiative loss of a perfect absorber with that gap, a film's efficiency would be 8.4%.", "Spin–orbit coupling, which is left out, narrows the least direct gap by 0.11 eV, and may move the onsets by as much.", "Spin–orbit coupling may invert these bands, which would make this spectrum's edge false.", "The onsets share the error of HSE06's gap. In our tests on 27 semiconductors to which it gave under 1 eV, HSE06 missed the measured gap by 0.2 eV on average.", "The remaining notes are on the crystal's structure and ground state.", "In r²SCAN+rVV10, a gap as narrow as this crystal's is often half the real one, or less."]}, "run_times": {"this_property": ["HSE06 single point with band energies (8 atoms, 4×4×4 k-mesh, bands at 1 k-point): 42 s on 16 vCPUs (Intel Xeon).", "r²SCAN+rVV10 single point with independent-particle optics (8 atoms, 144 k-points, 72-point k-mesh for the optics, 97 bands, k·p interpolation between the k-points): 94 s on 4 vCPUs (Intel Xeon).", "r²SCAN+rVV10 single point with independent-particle optics (8 atoms, 144 k-points, 1 k-point for the optics, 11 empty bands): 58 s on 4 vCPUs (Intel Xeon).", "Together these used 21 vCPU-minutes."]}}